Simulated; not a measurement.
{"formula": "NiRuTe4", "space_group": "P2_1/c", "property": "plasma frequency and Fermi velocity", "method": {"name": "r²SCAN", "program": "The DFT code and BoltzTraP2 26.3.1", "known_error": "In our tests on 28 metals, its plasma frequencies missed the measured ones by 13% in the median and were mostly too high, most of all in the magnets Fe and FeSn, at 1.7 and 2.6 times the measured."}, "notes": ["BoltzTraP2 interpolated the bands from 982 irreducible k-points. The sums over the Fermi surface are at 300 K, without spin–orbit coupling. The plasma frequency is Drude's, unscreened. All electrons are taken to have one mean free path λ, which isn't calculated. Correlations that make electrons heavier are left out.", "These are the figures of the magnetic order that is given, and can change much with that order.", "The remaining notes are on the crystal's structure and ground state.", "r²SCAN can give a metal moments that are too large, or that the real one lacks, and can choose the wrong order."], "caution": "Some of these results are doubtful; see the notes after them.", "values": {"plasma_frequency_eV": 0.69, "rms_fermi_velocity_1e5_m_per_s": 2.16, "resistivity_times_mean_free_path_1e-16_ohm_m2": 274, "lowest_plasma_frequency_eV": 0.69, "highest_plasma_frequency_eV": 0.71, "resistivity_times_mean_free_path_along_best_axis_1e-16_ohm_m2": 245, "resistivity_times_mean_free_path_along_worst_axis_1e-16_ohm_m2": 329}, "structure": {"cell": {"a": 6.482, "b": 6.491, "c": 6.48, "beta": 90.31}, "sites": [["Ni", "2a", 0, 0, 0], ["Ru", "2d", 0.5, 0, 0.5], ["Te", "4e", 0.1285, 0.1243, 0.3775], ["Te", "4e", 0.3785, 0.6287, 0.3704]], "relaxed_in": "r²SCAN", "starting_structure": "a calculated one from the Alexandria database"}, "ground_state": {"method": "r²SCAN", "program": "dft", "energy_above_hull_meV_per_atom": 49, "magnetic_order": "antiferromagnetic"}, "notes_on_the_results": {"notes": ["The plasma frequency is 0.71 eV at 15° from the normal to the ab plane and 0.69 across that direction, with a root mean square of 0.69. On their own k-mesh, these sums have 0.090 states per eV and atom at the Fermi level.", "The resistivity times λ is 245 × 10⁻¹⁶ Ω m² at 11° from the normal to the ab plane, 260 along b and 329 at 11° from a, with a harmonic mean of 274.", "In this method it has few carriers, whose number rests on a slight overlap of the bands, so these figures are only rough."]}, "run_times": {"this_property": ["r²SCAN single point with band energies, 6 runs (12 atoms, 320 k-points, spin-polarised): from 53 s (bands at 126 k-points) to 97 s (bands at 491 k-points) on 16 vCPUs (AMD EPYC), summing to 6.8 min.", "BoltzTraP2, band interpolation and Boltzmann transport, 3 runs (12 atoms, 8 bands): from 3 s (126 irreducible k-points) to 5 s (982 irreducible k-points) on 4 vCPUs (AMD EPYC), summing to 11 s.", "Together these used 1.8 vCPU-hours."]}}